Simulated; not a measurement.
{"property": "XPS core-level shifts at a defect", "host": "orthorhombic Si₂N₂O", "formula": "Si2N2O", "space_group": "Cmc2_1", "defect": "an interstitial H", "symbol": "H_i(-1)", "charge": -1, "series": ["Core-level shifts of the host's atoms around an interstitial guest in orthorhombic Si₂N₂O"], "method": "Every value is calculated by DFT, and not measured, in the plane-wave PAW program VASP 6.6.1. The cell has 160 sites, on a lattice from r²SCAN in our DFT code, with one mean-value k-point, a cutoff of 410 eV and the PAW files H, N, O and Si_GW. The start is the lowest state of this charge in an earlier search of many sites, shapes and spins, in r²SCAN and HSE06. Its relaxation is in the meta-GGA r²SCAN, as a closed shell. That state's bonds, charges and core levels are used to choose at most three atoms, within 5.5 Å of the defect. On that structure, r²SCAN, the screened hybrid HSE06 and the GGA PBEsol give each one's binding energy as the difference of two total energies (ΔSCF), without and with a whole core hole. Its electron leaves the cell, the valence electrons relax, and the atoms and the other core electrons are held. The hole has no spin, and there is no spin–orbit coupling. Such an energy holds a constant of the PAW file, so only its shift is given, from a reference in the same supercell. Our own code aligns each cell with the perfect one by its far atoms' core levels, and takes out the potential of a charged defect's images, as Kumagai and Oba's point charges (Phys. Rev. B 89, 195205) in the crystal's calculated static permittivity. Bader charges are from critic2, with the smooth valence density summed in the whole density's basins, so they can differ from all-electron ones. The warm-ups start from neutral atoms' density, which in a charged cell draws a harmless warning from VASP's mixer (BRMIX).", "definitions": "A positive shift is to a higher binding energy. It's that between two peaks of one sample, with one Fermi level, in the limit of few defects. A defect that moves the Fermi level also moves all the peaks together, which isn't counted. A charged defect's own potential is counted, with no screening by free carriers or by a nearby defect of the other sign. The initial-state part is from the Kohn–Sham core level in the ground state, and the screening part is the rest, which is negative where the electrons screen the hole better than at the reference. The final state is the one that an SCF with a closed shell reached, and there are no satellites, widths or intensities. Few atoms lie beside a dilute defect, so a shift doesn't show that its peak could be seen. A small v is a vacancy.", "lab_check": "This method missed its lab check, whose mark was a mean miss of 25%. On 36 shifts of a host's atom with one or two known bonds changed, r²SCAN's mean miss was 0.63 eV, or 56% of the measured shifts' mean size (59% in HSE06 and 52% in PBEsol). Of the 34 that were measured at 0.3 eV or more, it gave 33 the right sign and 1 almost no shift, but it gave the smaller shift of Si–H in silicon the wrong sign. All are lines of O, C, Si, Ge or As, so no metal's line was checked, and none was measured at a lone defect in a bulk crystal. They are of the same bond at a surface, at an interface or in a film, where its strain, screening and charge differ. Our shift was too large in 13 of the 14 where our defect was charged (mostly O–H), and too small in 15 of the 22 where it was neutral. On 6 shifts between two forms of a guest, mostly in heavily doped or implanted samples, r²SCAN's mean miss was 2.55 eV (89%), with every sign right. Most of that miss is from two shifts in SiO₂ between forms of opposite charge, which it made about 2.5 times too large.", "known_error": "In our tests in r²SCAN, a cell about twice as large moved 35 shifts at 16 charged defects by a mean 0.02 eV (1.5% of their mean size) and at most 0.08, and 12 shifts at 6 neutral ones by a mean 0.04 eV (6%) and at most 0.15, at a deep defect in silicon. A cutoff of 600 eV with harder PAW files for the light elements moved 20 shifts by a mean 0.01 eV (0.7%). Like atoms' core levels in the perfect cells differ by up to 0.04 eV, and mostly by under 0.01, so a shift of under 0.1 eV means little. Searching 61 defects again, with three times the random moves, found a lower state at 7 of their 183 stable charges (4%).", "notes": ["H has no core level.", "In our tests on a few gas molecules, the frozen core of this PAW file for Si made Si 2p shifts about 10% larger than all-electron ΔSCF's in PySCF with bonds to F or Cl, and about 20% with bonds to O."], "lines": [{"line": "Si 2p", "atom": "Si2", "which": "the Si whose bonds the defect changes most, or one of several such, which is on or near a site of its own, 1.5 Å from the nearest part of the defect", "neighbours_in_r²SCAN": "1 H at 1.52 Å, 1 O at 1.66 Å and 3 N at 1.77 to 1.98 Å", "Bader_charge_in_r²SCAN_e": 3.06, "against": "the line of Si in the perfect crystal", "shift_eV": {"r²SCAN": -1.59, "HSE06": -1.6, "PBEsol": -1.57}, "agreement_between_methods": "The three methods agree on the sign. They span 0.03 eV, or 2% of their mean size.", "parts_in_r²SCAN_eV": {"initial_state": -1.38, "screening": -0.21}, "alignment_and_images_included_in_r²SCAN_eV": -0.51, "reference_sites_in_r²SCAN": [{"neighbours": "1 O at 1.63 Å and 3 N at 1.72 to 1.73 Å", "Bader_charge_e": 3.13}]}, {"line": "N 1s", "atom": "N14", "which": "of the N at and around the defect, the one with the largest initial-state shift, which is on or near a site of its own, 3.5 Å from the nearest part of the defect", "neighbours_in_r²SCAN": "3 Si at 1.69 to 1.98 Å", "Bader_charge_in_r²SCAN_e": -2.26, "against": "the line of N in the perfect crystal", "shift_eV": {"r²SCAN": -1.67, "HSE06": -1.68, "PBEsol": -1.59}, "agreement_between_methods": "The three methods agree on the sign. They span 0.09 eV, or 5% of their mean size.", "parts_in_r²SCAN_eV": {"initial_state": -1.47, "screening": -0.2}, "alignment_and_images_included_in_r²SCAN_eV": -0.48, "reference_sites_in_r²SCAN": [{"neighbours": "3 Si at 1.72 to 1.73 Å", "Bader_charge_e": -2.31}]}, {"line": "O 1s", "atom": "O3", "which": "of the O at and around the defect, the one with the largest initial-state shift, which is on or near a site of its own, 2.2 Å from the nearest part of the defect", "neighbours_in_r²SCAN": "2 Si at 1.61 to 1.66 Å", "Bader_charge_in_r²SCAN_e": -1.64, "against": "the line of O in the perfect crystal", "shift_eV": {"r²SCAN": -1.49, "HSE06": -1.49, "PBEsol": -1.42}, "agreement_between_methods": "The three methods agree on the sign. They span 0.07 eV, or 5% of their mean size.", "parts_in_r²SCAN_eV": {"initial_state": -1.37, "screening": -0.12}, "alignment_and_images_included_in_r²SCAN_eV": -0.5, "reference_sites_in_r²SCAN": [{"neighbours": "2 Si at 1.63 Å", "Bader_charge_e": -1.64}]}], "structure_in_r²SCAN": {"shape": "One H lies between the sites, with 1 Si at 1.52 Å.", "largest_force_eV_per_Å": 0.03, "triplet_above_the_closed_shell_at_this_structure_and_k_point_eV": 5.5, "nearest_and_most_shifted_atoms": {"columns": "atom, x, y and z (Å from the defect's middle), Bader charge (e), and initial-state shift (eV; N 1s, O 1s and Si 2p) from its own site in the perfect crystal, or for one of the defect's own atoms from its reference", "rows": ["H1 0.000 0.000 0.000 -0.70 –", "Si2 0.652 -1.253 0.561 +3.06 -1.38", "O3 -0.823 -1.579 1.261 -1.64 -1.37", "N4 1.245 -1.708 -1.061 -2.30 -1.16", "N5 1.874 -0.305 1.426 -2.31 -1.12", "N6 1.895 1.080 -1.053 -2.30 -0.69", "Si7 2.190 1.192 0.652 +3.12 -0.70", "O8 -0.681 1.985 -1.548 -1.64 -0.53", "Si9 2.170 -0.470 -1.785 +3.12 -0.76", "Si10 -2.337 -1.613 0.722 +3.12 -0.78", "Si11 0.902 2.281 -1.772 +3.13 -0.55", "N12 1.252 2.438 1.405 -2.31 -0.55", "N13 -2.621 -1.706 -0.982 -2.31 -0.36", "N14 1.242 -2.970 1.359 -2.26 -1.47", "N15 -3.186 1.051 -1.012 -2.31 -0.43", "N16 -3.238 -0.314 1.416 -2.31 -0.49", "N17 -2.809 -3.097 1.450 -2.31 -0.83", "Si18 0.844 -3.169 2.998 +3.11 -0.86", "Si19 2.125 -4.226 0.652 +3.12 -0.90"]}, "primitive_cell_Å": ["0.0000 0.0000 4.8559", "4.4423 2.7505 0.0000", "-4.4423 2.7505 0.0000"], "supercell_matrix": [[-2, 2, 1], [-2, -2, -1], [0, -2, 1]], "nearest_image_Å": 13.5}, "run_times": ["r²SCAN relaxation in VASP, with core levels and a triplet's single point (161 atoms): 935 s on 16 vCPUs (AMD EPYC).", "r²SCAN relaxation of the perfect cell in VASP, with core levels (160 atoms): 292 s on 16 vCPUs (AMD EPYC).", "r²SCAN single point in VASP, and its Bader charges in critic2, 2 runs (160 to 161 atoms): 319 to 393 s each on 16 vCPUs (AMD EPYC, Intel Xeon).", "r²SCAN single points without a core hole and with each, in VASP, from a semilocal warm-up, 4 runs (160 to 161 atoms): 330 to 745 s each on 16 vCPUs (AMD EPYC).", "HSE06 single point without a core hole, in VASP, from a semilocal warm-up, 2 runs (160 to 161 atoms): 711 to 838 s each on 16 vCPUs (AMD EPYC, Intel Xeon).", "HSE06 single point with a core hole, in VASP, from a semilocal warm-up, 6 runs (160 to 161 atoms): 564 to 1,131 s each on 16 vCPUs (AMD EPYC, Intel Xeon).", "PBEsol single points without a core hole and with each, in VASP, from a semilocal warm-up, 4 runs (160 to 161 atoms): 149 to 355 s each on 16 vCPUs (AMD EPYC, Intel Xeon).", "PBEsol single point without a core hole, in VASP, from a semilocal warm-up (160 atoms): 70 s on 16 vCPUs (AMD EPYC)."]}